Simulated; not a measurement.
{"formula": "Mg2Pd3O8", "space_group": "C2/m", "property": "orbital make-up of the electronic states", "method": {"name": "r²SCAN, with Löwdin's projections of the states", "program": "our DFT code", "known_error": "In our tests on 61 crystals, our DFT code and VASP agreed within 0.05 eV on a centre and 1 point on a share nine times in ten, but another choice of orbitals often changes a share by 10 to 60% of itself, and typically moves a centre by 0.1 eV, or by 0.3 for an early metal's d and 0.7 for a metal's p."}, "notes": ["Our DFT code projects the states on free atoms' orbitals, made orthogonal by Löwdin's method, and our own script averages over energy, so counts and shares are approximate.", "A shell's centre is the mean energy of the middle 80% of its filled states, over all its element's atoms, and its marks are the means around their 10% and 90% points. Its count includes its share of the bonds, so a formally empty shell has one too.", "What a shell has below the lowest energy that is counted, as in the 2s bands of N, O and F, is left out, so its count can be short.", "Energies are from the valence-band top, and states are counted down to −12 eV. A shell may have gaps between its marks, so its centre is a mean and needn't be a level. Weight in a distant band can pull a mark far out, and the centre too.", "The shares of the highest filled and the lowest empty state are means over any states that are degenerate with them. Those within 0.3 eV can differ, since a flatter band nearby can outweigh that state.", "The rest of the states lies in shells that aren't named, such as most elements' outer s, or in no orbital, as between the atoms. Most metals' empty p shells aren't projected on, so their neighbours' counts and shares take in part of that weight.", "The remaining notes are on the crystal's structure and ground state.", "In our tests on compounds of Rh, Ir, Pd, Pt or Au with oxygen or a halogen, the gap in r²SCAN was typically 30 to 50% narrower than HSE06's, which may itself be too wide."], "structure": {"cell": {"a": 9.783, "b": 5.93, "c": 5.168, "beta": 101.35}, "sites": [["Mg", "4i", 0.294, 0, 0.9124], ["Pd", "2a", 0, 0, 0], ["Pd", "4h", 0, 0.252, 0.5], ["O", "4i", 0.1061, 0, 0.3696], ["O", "4i", 0.3928, 0, 0.6151], ["O", "8j", 0.122, 0.228, 0.8628]], "relaxed_in": "r²SCAN", "starting_structure": "a calculated one from the Alexandria database"}, "values": {"filled_shells": {"Pd 4d": {"electrons_per_atom": 7.8, "centre_eV": -4.01, "lower_mark_eV": -6.6, "upper_mark_eV": -1.0}, "O 2p": {"electrons_per_atom": 5.0, "centre_eV": -3.33, "lower_mark_eV": -6.2, "upper_mark_eV": -0.9}}, "shares_within_0.3_eV_of_the_valence_band_top_percent": {"O 2p": 68, "Pd 4d": 29, "the rest": 3}, "shares_within_0.3_eV_of_the_conduction_band_bottom_percent": {"Pd 4d": 46, "O 2p": 43, "the rest": 11}, "shares_of_the_highest_filled_state_percent": {"O 2p": 68, "Pd 4d": 29, "the rest": 3}, "shares_of_the_lowest_empty_state_percent": {"Pd 4d": 47, "O 2p": 40, "the rest": 13}}, "ground_state": {"method": "r²SCAN", "program": "our DFT code", "energy_above_hull_meV_per_atom": 32, "magnetic_order": "none"}, "run_times": {"this_property": ["Our DFT code, r²SCAN single point with density of states (13 atoms, 5×5×5 k-mesh, 11×11×11 k-mesh for the density of states): 52 s on 16 vCPUs (Intel Xeon)."]}}